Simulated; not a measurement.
{"formula": "LaMgNiSn2", "space_group": "P4/nmm", "property": "surface energy and work function", "of": {"face": "(0 0 1)", "terminations": ["half a plane of Sn, with La at 1.24 Å beneath it as cut", "half a plane of Sn, with 2 Mg at 1.84 Å beneath it as cut"]}, "method": {"name": "r²SCAN on a slab", "program": "dft", "known_error": "In our r²SCAN tests, work functions were 0.2 eV too low on average and up to 0.7 (37 faces of 16 crystals), and five elements' mean surface energies within 21% of measurement; compounds' are untested."}, "notes": ["The slab has no spin, so any moment that Ni would take up at the face is left out.", "The surface stress is rough: in our test on one face of a metal, it went from 0.8 to 1.9 N/m with the mesh and the thickness.", "The cut leaves half of one plane on each side, and a face that ends in a whole plane can have very different values.", "The cut breaks 19.3 La–Mg (3.83 Å), 9.7 La–Sn (3.45 Å), 9.7 Mg–Sn (2.93 Å) and 2.4 Ni–Sn (2.52 Å) bonds per nm², for the two new faces together.", "The slab's two sides differ, so its energy and stress are their means, and any pair of numbers is in the order of the terminations.", "The slab is bare and stoichiometric. A learned potential (PET-OMat) chose its cut and starting positions, from which r²SCAN relaxed it, with its middle held. A reconstruction may have been missed, and no other thickness was tried.", "The values leave out spin–orbit coupling."], "values": {"mean_surface_energy_J_per_m2": 1.24, "work_function_eV": [4.08, 4.79], "mean_tensile_surface_stress_averaged_over_directions_N_per_m": 0.7, "outer_atoms_move_out_from_slab_middle_A": [{"Sn": -0.1}, {"Sn": -0.16}]}, "structure": {"origin_choice": 2, "cell": {"a": 4.548, "c": 11.197}, "sites": [["La", "2c", 0.25, 0.25, 0.2751], ["Mg", "2a", 0.75, 0.25, 0], ["Ni", "2c", 0.25, 0.25, 0.6103], ["Sn", "2b", 0.75, 0.25, 0.5], ["Sn", "2c", 0.25, 0.25, 0.8355]], "relaxed_in": "r²SCAN", "starting_structure": "a guess, made by putting other elements into another crystal's structure, and relaxing or resizing it with learned potentials", "slab": {"atoms": 20, "thickness_A": 11.2, "surface_cell": {"a": 6.43, "b": 6.43, "gamma": 90.0}}}, "ground_state": {"method": "r²SCAN", "program": "dft", "energy_above_hull_meV_per_atom": 0, "magnetic_order": "none"}, "notes_on_the_results": {"notes": ["Another cut of this face gives 1.13 J/m², as the mean of its two sides.", "Another cut of this face gives 1.3 J/m²."]}, "run_times": {"this_property": ["The learned potential PET-OMat, first guess at the structure, which DFT may not use (10 atoms): 8 s on 4 vCPUs (AMD EPYC).", "The learned potential PET-OMat, screening and relaxations of candidate slabs, 3 runs (at most 112 atoms): from 23 s (1 face) to 3.0 min (13 faces) on 16 vCPUs (AMD EPYC), summing to 3.9 min.", "r²SCAN relaxation in a fixed cell, 5 runs (cell with vacuum): from 8 s (10 atoms, 64 k-points, 5 steps) to 1.8 min (40 atoms, 18 k-points, 6 steps) on 16 vCPUs, summing to 3.5 min.", "r²SCAN single point, 8 runs: from 19 s (10 atoms, 864 k-points) to 87 s (40 atoms, 45 k-points, cell with vacuum) on 16 vCPUs, summing to 5.7 min.", "r²SCAN single point (10 atoms, 144 k-points, cell with vacuum): 62 s on 4 vCPUs (Intel Xeon).", "Together these used 3.6 vCPU-hours.", "These runs were for 5 cuts of its faces together."]}}